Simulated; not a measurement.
{"material": "amorphous Nb₆₈Ti₃₂ oxide", "nominal_atomic_percent": {"Nb": 20.36, "O": 70.06, "Ti": 9.58}, "how_its_cells_were_made": "The learned potential PET-MAD-S 1.6 cooled 6 melts of about 98 atoms (starting temperature 3400 to 3800 K) at 74 to 84 K/ps, with its pressure corrected to DFT's, to 45% of their starting temperature, and then to 300 K in a few ps. VASP, in r²SCAN+rVV10 without spin, then relaxed each glass's atoms and volume at 0 K. Springs kept the hot anions from pairing. So fast a quench leaves more disorder than a real glass has, and the composition may really crystallise or unmix.", "cell": "Number 2 of 6. One cell's values scatter about the glass's.", "atoms_in_the_cell": {"Nb": 20, "O": 68, "Ti": 9}, "structure": {"method": "A learned potential's quench, last relaxed in r²SCAN+rVV10 by our DFT code.", "cubic_cell_side_angstrom": 10.963, "positions_angstrom": {"Nb": [[7.68, 7.41, 5.55], [3.95, 2.46, 2.87], [6.46, 9.56, 0.24], [7.0, 1.51, 7.58], [9.29, 0.71, 9.64], [10.69, 0.7, 1.7], [8.68, 4.71, 2.35], [4.2, 7.53, 0.33], [3.46, 1.81, 6.48], [0.17, 1.97, 7.2], [1.06, 5.23, 8.99], [10.66, 8.52, 9.97], [1.29, 4.16, 1.54], [8.61, 1.81, 4.45], [5.42, 5.88, 3.46], [7.5, 10.11, 3.67], [7.9, 8.97, 8.36], [10.12, 8.22, 2.68], [10.92, 6.16, 6.18], [6.8, 2.29, 0.48]], "O": [[10.67, 4.13, 2.64], [0.6, 3.59, 7.98], [8.07, 10.1, 10.15], [3.8, 7.78, 9.5], [5.12, 1.75, 7.53], [0.64, 2.12, 1.11], [0.61, 4.62, 10.78], [4.2, 2.12, 4.62], [0.13, 1.4, 9.2], [2.03, 3.05, 3.2], [3.62, 0.06, 5.82], [9.02, 7.76, 9.41], [10.4, 1.64, 3.44], [5.67, 2.66, 1.91], [2.21, 1.22, 7.93], [6.41, 8.7, 4.77], [2.58, 8.22, 1.3], [10.52, 8.2, 0.81], [9.4, 6.48, 2.35], [0.83, 7.06, 9.67], [0.75, 4.85, 5.05], [3.64, 0.73, 2.24], [3.32, 9.17, 3.63], [8.3, 3.69, 3.82], [7.24, 9.33, 1.9], [2.59, 10.86, 10.73], [6.89, 7.54, 7.37], [9.58, 10.09, 2.59], [9.21, 1.58, 7.8], [6.39, 6.06, 5.12], [3.55, 3.77, 6.45], [7.74, 1.11, 2.96], [2.01, 5.73, 2.17], [0.45, 7.97, 6.08], [10.1, 2.7, 5.67], [10.86, 10.5, 10.65], [2.83, 4.54, 9.23], [4.47, 4.38, 3.34], [4.58, 9.54, 0.7], [9.18, 6.2, 5.38], [1.06, 9.43, 8.54], [3.4, 6.49, 4.66], [4.64, 6.12, 7.46], [1.84, 5.99, 7.23], [5.61, 3.19, 10.28], [1.56, 2.22, 5.68], [8.55, 10.95, 5.04], [0.79, 7.85, 3.45], [7.37, 2.25, 5.92], [8.21, 3.7, 0.88], [3.07, 3.31, 0.94], [6.91, 5.59, 2.42], [6.24, 0.53, 0.43], [9.09, 1.26, 0.48], [8.93, 8.65, 6.67], [9.69, 10.0, 8.49], [0.19, 0.07, 6.37], [1.16, 10.51, 2.06], [4.52, 7.18, 2.46], [4.43, 8.72, 6.58], [6.1, 9.05, 9.13], [7.2, 10.68, 7.45], [6.09, 7.63, 0.23], [5.75, 10.8, 4.02], [7.56, 1.79, 9.47], [10.37, 5.76, 7.88], [4.35, 5.62, 0.31], [8.65, 8.36, 4.05]], "Ti": [[2.89, 10.19, 1.51], [4.97, 7.84, 7.97], [3.38, 5.54, 6.34], [4.52, 9.71, 4.91], [4.02, 4.06, 10.54], [0.55, 3.14, 4.38], [2.63, 7.4, 3.16], [10.77, 9.47, 6.96], [1.51, 0.09, 9.37]]}}, "density": {"method": "The volume that VASP's r²SCAN+rVV10 gave after the learned potential's quench.", "known_error": "It was 4% from the measured density (root mean square) in 45 oxide glasses and dense films.", "g_per_cm3": 4.26}, "thermal_conductivity": {"method": "Calculated by the harmonic theory of Allen and Feldman, in r²SCAN+rVV10 without spin, by our plane-wave PAW DFT code. That relaxed the cell's atoms again at its volume, to 0.003 eV/Å, and found its force constants by perturbation theory, at 500 eV and Γ. They were interpolated to 4×4×4 wavevectors, with the long-ranged forces of the Born charges. A mode's diffusivity sums its couplings to the others by the heat flux, and we gave that sum's delta function a Gaussian's standard deviation of 1.2 meV, which is four spacings of the lower half of the modes. The modes have Bose–Einstein statistics, and the structure is frozen at every temperature. Anharmonicity, the long free paths of sound waves, any electrons' heat and a film's interfaces are left out.", "known_error": "It usually reads low, and it failed its check on films. For about 55 bulk oxide glasses at room temperature, it gave a median 0.8 of the measured value, and 0.65 to 1.1 for eight in ten. About a quarter of those were measured as diffusivities, which we multiplied by our own heat capacities. For 19 oxide and nitride films the median was 0.8 too, but that range was 0.5 to 1.6, and it predicted the changes between one laboratory's films no better than assuming none. In–Zn and In–Ga–Zn oxides read 0.45 to 0.75, and no oxide of Hf or Zr could be checked. Other temperatures are nearly unchecked, and the cold values can be much lower still, as Si₃N₄'s was at 100 K.", "at_300_k_w_per_m_k": 0.883, "along_x_y_and_z_at_300_k_w_per_m_k": [0.835, 0.905, 0.909], "by_temperature_w_per_m_k": {"100 K": 0.428, "150 K": 0.606, "200 K": 0.731, "250 K": 0.819, "300 K": 0.883, "400 K": 0.965, "500 K": 1.01, "600 K": 1.04}}, "dielectric_response": {"method": "Perturbation theory in r²SCAN+rVV10 by our DFT code, on a shifted 2×2×2 mesh, with the ions' part from the harmonic modes at Γ. One soft mode can dominate that part in a cell.", "known_error": "These weren't themselves checked against measurements. In 356 oxide cells both constants were a median 2% above those of a method in VASP, whose static constant erred by about 25% against measured oxides. That one was 1.6 to 1.8 times too high for five of nine films with much La or Zr, and only 0.4 to 0.6 of the four highest measured constants, those of Nb₂O₅, SrTa₂O₆, LaLuO₃ and a bismuth borate.", "electronic_dielectric_constant": 4.98, "static_dielectric_constant": 32.4, "mean_born_charges_e": {"Nb": 6.62, "O": -2.66, "Ti": 5.41}}, "run_times": ["r²SCAN+rVV10 relaxation, perturbation theory with a field and Allen–Feldman sums in our DFT code (97 atoms): 499 s on 16 vCPUs (AMD EPYC)."]}